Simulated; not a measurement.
{"series": "HBr splitting across Zr–O in amorphous films", "what_changes": "the film", "about": "These values are gathered from the members' own records, and the series may have further members that aren't given here. A pair of members is compared in the methods that have both. The methods disagree on it if two put it in opposite orders, each by more than any stated margin, and it's otherwise too close to tell if one is within that margin. Signs are counted likewise. A percentage is null where the mean size is within the margin. Agreement between methods doesn't show that they're right.", "quantities": [{"quantity": "the lowest energy of reaction, in eV", "methods_and_checks": ["Plane-wave PAW DFT in VASP 6.6.1, at Γ, in periodic amorphous cells with no surface, which a learned potential quenched or annealed and DFT relaxed. The learned potential PET-MAD searched the bonds, and r²SCAN+rVV10 repeated a few. The other methods are single points at its structures. A molecule H–Y splits across a bond M–X, to give M–Y and X–H. It reacts, with no second one to help it, and energies have no zero-point term. A top is a path's highest saddle, and its barrier counts from the lowest minimum found before it, inside the film. A lowest value is among the few bonds that DFT repeated, and a typical one is a mean over about three near the potential's median. Energies over the free gas include the strain of making room in a cell of fixed volume, which a surface would spare, and which can outweigh the bonds' own energies in a dense film or for a large molecule. At a metal, Y usually ends among several cations, of which M is only one and needn't be the nearest, so a film's different bonds can give much the same products. In a silicate X may have no second Si, so that the reaction there cuts no bridge between two Si. These reactions missed our thin check against measurements: the lowest energies of reaction were about 1.1 eV (530%) too low, the measured ones lay between our lowest and typical ones, and one of three orders was wrong. In small molecules all four functionals put such tops about 0.2 eV (15%) under CCSD(T)'s, so their agreement doesn't bound the error. A typical value is also unsure by about 0.2 eV (11 to 27%), from the choice of bonds. In films with a metal, a harder search moved values by up to 0.4 eV (about half their size), and a large molecule's typical ones by far more."], "members": [{"member": "amorphous ZrO₂", "note": "M and X stay bonded.", "r²SCAN+rVV10": -0.49, "r²SCAN": -0.02, "rev-vdW-DF2": -0.26, "PBE0-D3(BJ)": -0.74}, {"member": "amorphous Zr₂Al₂O₇", "note": "M and X stay bonded.", "r²SCAN+rVV10": -0.21, "r²SCAN": 0.22, "rev-vdW-DF2": 0.25, "PBE0-D3(BJ)": -0.66}], "agreement": {"margin": 0.1, "all methods": {"on_each_member's_sign": {"agree": 0, "disagree": 1, "too_close_to_tell": 1}, "on_each_pair's_order": {"agree": 0, "disagree": 0, "too_close_to_tell": 1}}, "r²SCAN against r²SCAN+rVV10": {"on_each_member's_sign": {"agree": 0, "disagree": 1, "too_close_to_tell": 1}, "on_each_pair's_order": {"agree": 1, "disagree": 0}, "mean_difference": 0.45, "mean_absolute_difference_as_percent_of_the_mean_size": 128.6, "mean_absolute_difference_in_changes_between_members_as_percent_of_their_mean_size": 14.3}, "rev-vdW-DF2 against r²SCAN+rVV10": {"on_each_member's_sign": {"agree": 1, "disagree": 1}, "on_each_pair's_order": {"agree": 1, "disagree": 0}, "mean_difference": 0.345, "mean_absolute_difference_as_percent_of_the_mean_size": 98.6, "mean_absolute_difference_in_changes_between_members_as_percent_of_their_mean_size": 82.1}, "PBE0-D3(BJ) against r²SCAN+rVV10": {"on_each_member's_sign": {"agree": 2, "disagree": 0}, "on_each_pair's_order": {"agree": 0, "disagree": 0, "too_close_to_tell": 1}, "mean_difference": -0.35, "mean_absolute_difference_as_percent_of_the_mean_size": 100.0, "mean_absolute_difference_in_changes_between_members_as_percent_of_their_mean_size": 71.4}}}, {"quantity": "a typical energy of reaction, in eV", "methods_and_checks": ["Plane-wave PAW DFT in VASP 6.6.1, at Γ, in periodic amorphous cells with no surface, which a learned potential quenched or annealed and DFT relaxed. The learned potential PET-MAD searched the bonds, and r²SCAN+rVV10 repeated a few. The other methods are single points at its structures. A molecule H–Y splits across a bond M–X, to give M–Y and X–H. It reacts, with no second one to help it, and energies have no zero-point term. A top is a path's highest saddle, and its barrier counts from the lowest minimum found before it, inside the film. A lowest value is among the few bonds that DFT repeated, and a typical one is a mean over about three near the potential's median. Energies over the free gas include the strain of making room in a cell of fixed volume, which a surface would spare, and which can outweigh the bonds' own energies in a dense film or for a large molecule. At a metal, Y usually ends among several cations, of which M is only one and needn't be the nearest, so a film's different bonds can give much the same products. In a silicate X may have no second Si, so that the reaction there cuts no bridge between two Si. These reactions missed our thin check against measurements: the lowest energies of reaction were about 1.1 eV (530%) too low, the measured ones lay between our lowest and typical ones, and one of three orders was wrong. In small molecules all four functionals put such tops about 0.2 eV (15%) under CCSD(T)'s, so their agreement doesn't bound the error. A typical value is also unsure by about 0.2 eV (11 to 27%), from the choice of bonds. In films with a metal, a harder search moved values by up to 0.4 eV (about half their size), and a large molecule's typical ones by far more."], "members": [{"member": "amorphous ZrO₂", "note": "It's over 3 bonds. The potential found a path of this reaction's own at only 13 of 24 random bonds. M and X stay bonded at 2 of them. A doubt at one of them: With the gas taken from the path's start, the film relaxes to a form 1.30 eV over its first, so energies over the bare film may be too high by as much.", "r²SCAN+rVV10": 1.83, "r²SCAN": 2.3, "rev-vdW-DF2": 1.93, "PBE0-D3(BJ)": 1.53}, {"member": "amorphous Zr₂Al₂O₇", "note": "It's over 3 bonds. M and X stay bonded at 3 of them.", "r²SCAN+rVV10": 2.89, "r²SCAN": 3.33, "rev-vdW-DF2": 3.02, "PBE0-D3(BJ)": 2.45}], "agreement": {"margin": 0.1, "all methods": {"on_each_member's_sign": {"agree": 2, "disagree": 0}, "on_each_pair's_order": {"agree": 1, "disagree": 0}}, "r²SCAN against r²SCAN+rVV10": {"on_each_member's_sign": {"agree": 2, "disagree": 0}, "on_each_pair's_order": {"agree": 1, "disagree": 0}, "mean_difference": 0.455, "mean_absolute_difference_as_percent_of_the_mean_size": 19.3, "mean_absolute_difference_in_changes_between_members_as_percent_of_their_mean_size": 2.8}, "rev-vdW-DF2 against r²SCAN+rVV10": {"on_each_member's_sign": {"agree": 2, "disagree": 0}, "on_each_pair's_order": {"agree": 1, "disagree": 0}, "mean_difference": 0.115, "mean_absolute_difference_as_percent_of_the_mean_size": 4.9, "mean_absolute_difference_in_changes_between_members_as_percent_of_their_mean_size": 2.8}, "PBE0-D3(BJ) against r²SCAN+rVV10": {"on_each_member's_sign": {"agree": 2, "disagree": 0}, "on_each_pair's_order": {"agree": 1, "disagree": 0}, "mean_difference": -0.37, "mean_absolute_difference_as_percent_of_the_mean_size": 15.7, "mean_absolute_difference_in_changes_between_members_as_percent_of_their_mean_size": 13.2}}}]}